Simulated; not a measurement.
{"formula": "MnTi3O8", "space_group": "P6_3mc", "property": "refractive index and optical absorption", "method": {"name": "r²SCAN+U by independent particles, moved to HSE06's gap, without excitons, local fields, phonons or spin–orbit coupling", "program": "dft", "known_error": "We have no test on magnets, and in our tests on 54 other crystals with direct gaps over 1.2 eV, it missed the refractive index measured below the gap by 3% on average."}, "notes": ["In a magnet one shift for all transitions is crude, and those within an ion's own shell, which colour many such crystals, are missing.", "The onsets share the error of HSE06's gap. In our tests on 44 magnetic insulators of 3d metals, HSE06 missed the measured gap, mostly an edge of absorption, by 0.7 eV on average, and was usually too wide.", "The remaining notes are on the crystal's structure and ground state.", "In our tests on oxides, the gap in r²SCAN with a U missed measured ones by 0.5 eV on average, and was about as often too wide as too narrow.", "r²SCAN+U can choose the wrong magnetic order, or give one to a crystal that really has none."], "structure": {"cell": {"a": 5.908, "c": 8.728}, "sites": [["Mn", "2b", "1/3", "2/3", 0], ["Ti", "6c", 0.1667, 0.8333, 0.2766], ["O", "2a", 0, 0, 0.1702], ["O", "2b", "1/3", "2/3", 0.3876], ["O", "6c", 0.1738, 0.8262, 0.8774], ["O", "6c", 0.4726, 0.5274, 0.1381]], "relaxed_in": "r²SCAN+U (U = 1.7 eV on Mn and 1.4 eV on Ti)", "starting_structure": "a calculated one from the Alexandria database"}, "values": {"refractive_index_at_long_wavelengths": 2.36, "electronic_permittivity": 5.56, "refractive_index_at_589_nm": 2.48, "refractive_index_at_589_nm_by_polarisation": {"across c": 2.51, "along c": 2.41}, "birefringence_at_long_wavelengths": 0.106, "birefringence_at_589_nm": 0.101, "abbe_number": 15, "onset_of_direct_absorption_at_1_per_μm_eV": 3.57, "onset_above_band_gap_eV": 0.0, "onset_of_direct_absorption_at_10_per_μm_eV": 3.84, "direct_absorption_at_589_nm_per_μm": 0, "efficiency_of_an_ideal_solar_cell_0.5_μm_thick_by_direct_absorption_percent": 1.0}, "ground_state": {"method": "r²SCAN+U", "program": "dft", "energy_above_hull_meV_per_atom": 101, "magnetic_order": "ferromagnetic"}, "notes_on_the_results": {"notes": ["Every transition is moved up by 0.98 eV, which makes the least direct gap 3.57 eV, as in HSE06. That is also its band gap.", "The transition across r²SCAN+U's least direct gap, at Γ, is weak: its Kane energy 2|p|²/m is 0.48 eV, as a mean over polarisations (0.72 across c and 0.00 along c). Several states lie at each end, and the Kane energy is summed over those at one end. The first transition at that point whose mean Kane energy is 1 eV or more lies 0.65 eV higher.", "The polarisations' onsets lie close together: their spread, from where one reaches 1 per μm to where all do, is 0.06 eV.", "Up to 11 eV, the mean ε₂, smoothed by 0.1 eV, has peaks of 5.1 at 4.1 eV, 8.4 at 5.3 eV and 7.5 at 8.5 eV."]}, "run_times": {"this_property": ["HSE06 single point with band energies (24 atoms, 48 k-points, bands at 5 k-points, spin-polarised): 83 s on 16 vCPUs (AMD EPYC).", "r²SCAN+U single point with independent-particle optics (24 atoms, 240 k-points, 204 bands, k·p interpolation between the k-points, spin-polarised): 88 s on 16 vCPUs (AMD EPYC).", "r²SCAN+U single point with independent-particle optics (24 atoms, 240 k-points, 1 k-point for the optics, 76 empty bands, spin-polarised): 55 s on 16 vCPUs (AMD EPYC).", "Together these used 60 vCPU-minutes."]}}